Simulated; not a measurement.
{"formula": "Hf2NbFe", "space_group": "P4/mmm", "property": "magnetocrystalline anisotropy and orbital moments", "method": {"name": "r²SCAN with spin–orbit coupling, in the projected form, by second variation, summed by tetrahedra", "program": "dft", "known_error": "On 20 ferromagnetic metals in our tests, given their measured structures and orders, it had the measured easy direction for 16 and the anisotropy constant within a factor of two for 10, but another order can reverse its sign. r²SCAN has no unique form for spins that can tilt. On 60 random magnets with small cells, in the DFT code but with smearing, older PAW data and coarser k-meshes, the spin–orbit part in its multicollinear form, which we trust less, differed from the projected form's by a median of 21%, and had the other sign for 6. In the projected form, second variation came within 10% of self-consistent runs for 56 of the 58 of those that had both."}, "notes": ["With so heavy an element, second variation can be a third off a self-consistent result.", "The anisotropy is for 0 K, and includes the dipolar energy. We haven't tested the orbital moments against measurements.", "The remaining notes are on the crystal's structure and ground state.", "r²SCAN puts the magnetic metals Cr, Fe and Co too low in energy beside many of their compounds, so one that has been made can seem unstable, most of all where that element is among its competing phases.", "r²SCAN can give a metal moments that are too large, or that the real one lacks, and can choose the wrong order."], "values": {"anisotropy_constant_MJ_per_m3": 1.0, "anisotropy_energy_meV_per_magnetic_atom": 0.45, "easy_axis": "c", "direction_is_clear_of_the_k_point_error": true, "spin_magnetisation_T": 0.08, "orbital_moments_μB": {"spins along c": {"Hf": -0.019, "Nb": -0.008, "Fe": 0.02}, "spins along a": {"Hf": -0.017, "Nb": -0.012, "Fe": 0.02}}}, "structure": {"cell": {"a": 3.166, "c": 7.132}, "sites": [["Hf", "2g", 0, 0, 0.284], ["Nb", "1c", 0.5, 0.5, 0], ["Fe", "1d", 0.5, 0.5, 0.5]], "relaxed_in": "r²SCAN", "starting_structure": "a calculated one from the Alexandria database"}, "ground_state": {"method": "r²SCAN", "program": "dft", "energy_above_hull_meV_per_atom": 98, "magnetic_order": "ferromagnetic"}, "notes_on_the_results": {"notes": ["Spin–orbit coupling is added to the collinear state by second variation. In r²SCAN the spin moments within atomic spheres are Hf −0.16, Nb −0.08, Fe 1.28 μB.", "The easy axis is c. Spins at right angles to it, along a, cost 0.45 meV per magnetic atom more, so K = 1.00 MJ/m³, to within about 0.09 from the k-points and how they are summed.", "In meV per magnetic atom, the energy along a less that along c is made of +0.397 from spin–orbit coupling in second variation with smearing, +0.056 from removing the smearing and −0.007 from the dipolar fields between the atoms (without a sample's shape). Half the change in each element's spin–orbit energy is Hf +0.192, Nb −0.091, Fe +0.087. That splits what two elements cause together equally between them, and would add up to the first part if second order were exact. Here the shares add up to +0.188, which is far from it, so they are at best a rough guide to which element causes the anisotropy.", "Orbital moments are means over a site's atoms, projected on orthogonalised (Löwdin) atomic orbitals, in second variation, and positive where parallel to the atom's spin.", "The anisotropy field 2|K|/M would be 32.0 T and the hardness 14.28, but no field, magnetic hardness or energy product is given as a value where μ₀M is under 0.2 T.", "The dipolar part is summed over the spin density of the run without spin–orbit coupling. It leaves out each atom's field on itself, taking an atom to be all the points that lie nearest to it.", "In its projected form, r²SCAN sees the spin density only along the direction that is being tested, so a tilt of the spins away from that direction has no exchange field.", "By the DFT code's own check, second variation's spin–orbit part may be off even in sign, through terms of higher order in the coupling or too coarse a k-mesh.", "The finest k-mesh has 15,552 points. The directions' energies are summed on it by tetrahedra, which have no smearing but converge more slowly with the k-mesh. The density, the spin and orbital moments and the elements' shares have a Gaussian smearing of 0.1 eV. The PAW data and the cutoff, of 561 eV, are the defaults of the DFT code."]}, "run_times": {"this_property": ["r²SCAN single point (4 atoms, 576 k-points, spin-polarised): 44 s on 4 vCPUs (Intel Xeon).", "NumPy and SciPy, dipolar sum over the spin density: 2 s on 4 vCPUs (Intel Xeon).", "r²SCAN single point with force-theorem magnetic anisotropy, continued from the converged state, 2 runs (4 atoms, 576 k-points, spin-polarised): 2.0 min (4,608-point k-mesh for the non-self-consistent bands) and 3.8 min (15,552-point k-mesh for the non-self-consistent bands) on 4 vCPUs (Intel Xeon).", "Together these used 26 vCPU-minutes."]}}